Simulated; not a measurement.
{"material": "amorphous SiO₂/largely crystalline HfO₂ with an oxide layer of Ti", "family": "dipole layers between amorphous silica and largely crystalline hafnia", "design": {"dopant": "Ti", "codopant": null, "share": 50}, "added_cations_1e14_per_cm2": {"Ti": 7.26}, "method": "Learned potentials made this structure. NEP89 quenched the two films, and PET-MAD relaxed them, and then, with every mass set to 25 u, melted the middle of the stack at 5000 K, held it at 3200 K for 4.5 ps, cooled it to 1400 K in 9 ps and then to 100 K, and relaxed it. r²SCAN at 500 eV (PAW, Γ point, dipole correction) then relaxed it for up to 12 steps, towards 0.12 eV/Å. Atoms tagged 0 stayed where the potentials put them, and those tagged 2 moved as one body. The undoped stacks' and crystalline oxides' values were calculated beforehand in the DFT code, with the same PAW files. A threshold shift is the vacuum step of a blank, which is the same stack with a layer of HfO₂, less this stack's.", "check_against_measurements": "This method missed its check: for six elements, differences between mean shifts were 0.32 V off, where 0.25 was allowed and predicting no change gives 0.44. That supports a large change's direction, and not its size. The other quantities are unchecked. Measured with Ti alone, in other stacks: about +0.25 V for 1 nm of its oxide (Maeng et al., Applied Physics Letters 96, 082905, 2010).", "limits": "There is no silicon channel, gate metal or fixed charge, and the layer was put at the interface by hand. The potentials have no explicit long-range electrostatics. PET-MAD's energies favour large dipoles more than r²SCAN's do, so it probably exaggerates differences between layers. The slab's free faces can set its gap. The melt's height is fixed by an assumed volume for each oxide, which the added thickness mostly repeats.", "note": "This is one small glass. Its step scatters from glass to glass by 0.6 to 1.2 V, depending on the layer, so only the mean of many is a prediction. A state's shares are as the DFT code divides it among the atoms, and another division would give other shares.", "zero_of_the_shifts": "The blank only adds HfO₂ to HfO₂, which should shift nothing, yet its vacuum step lies 0.26 ± 0.05 V from that of the stack with no layer, for an unknown cause. So the zero of these shifts is unsure by about that much, and those from the blank were mostly more negative than the measured ones. This layer's mean shift is negative from the blank and positive from the stack with no layer, so the calculation doesn't show which way it moves a threshold.", "threshold_shift_of_all_cells_V": {"mean": -0.029, "standard_error": 0.062, "cells": 127, "mean_from_the_stack_with_no_layer": 0.234}, "r2SCAN": {"vacuum_step_hafnia_less_silica_eV": -1.937, "slab_gap_eV": 3.518, "highest_filled_state_shares": {"O": 0.94, "Si": 0.01, "Hf": 0.01, "Ti": 0.03}, "lowest_empty_state_shares": {"O": 0.2, "Si": 0.0, "Hf": 0.02, "Ti": 0.77}, "threshold_shift_V": 1.39, "largest_force_left_eV_per_angstrom": 0.078, "dopants": {"Ti": {"effective_coordination_number": 4.25, "oxygen_bond_angstrom": 1.86, "share_of_its_oxygens_on_Si": 0.26, "share_of_its_oxygens_on_Hf": 0.59}}, "Si_O_Si_bridges": 44, "oxygens_on_one_Si": 8, "O_O_bonds": 0}, "structure_from_the_learned_potentials": {"cell_angstrom": [10.5, 10.5, 29.0], "elements": "O O Si Si O O O O O Si O O O Si Si Si O O Si O Si O O Si O Si O Si O O O O O O O Si Si O Si O Si Si Si O O O Si Si O Si O O O O Si O O Si O O O O O O Si O O O O O Si O Hf O O O O Hf Hf Hf O O O O O Hf O Hf O Hf O O O O Hf Hf O O Hf O O O Hf Hf Hf O O O O Hf O O Hf O O Hf Hf O O O O O O O O Hf O Hf O O O O Hf O O O Hf Hf O Hf O O Hf O O O Ti O Ti O Ti O Ti O Ti O O O O O O O O Ti O O Ti Ti", "tags": "010111000101001111101011001110110110000000100001010000011011101101010011221212221111212121112222121211121222112221121122122111121112122122211212111111111111111111111111", "positions_angstrom": [[4.548, 9.423, 6.306], [9.884, 3.535, 9.315], [1.286, 8.733, 8.915], [0.573, 2.54, 9.788], [5.449, 3.181, 17.6], [2.703, 9.781, 12.679], [8.358, 1.677, 8.476], [8.595, 7.397, 7.77], [8.01, 4.345, 7.581], [4.128, 6.754, 10.235], [7.079, 8.586, 5.816], [0.127, 1.612, 11.018], [4.397, 6.359, 8.693], [4.321, 5.8, 7.196], [6.249, 7.164, 12.164], [2.832, 9.602, 11.064], [8.818, 8.375, 10.197], [9.538, 5.063, 12.404], [9.501, 6.28, 13.514], [0.946, 1.65, 8.458], [9.339, 7.205, 9.212], [2.76, 8.645, 8.228], [5.93, 1.337, 9.707], [2.029, 0.206, 13.855], [8.089, 6.135, 5.59], [7.242, 4.876, 6.237], [7.308, 5.976, 12.142], [4.341, 1.692, 9.803], [9.106, 1.534, 19.445], [6.336, 0.711, 5.334], [3.388, 8.115, 10.735], [3.377, 5.509, 10.934], [6.229, 2.314, 7.374], [7.091, 8.543, 12.263], [2.571, 3.908, 12.819], [0.662, 1.818, 6.848], [0.393, 9.435, 6.24], [3.767, 2.085, 8.308], [6.037, 2.273, 5.776], [2.039, 2.406, 6.272], [8.977, 3.139, 8.045], [6.831, 1.205, 8.374], [9.927, 0.97, 12.318], [0.237, 0.528, 5.941], [6.647, 10.227, 7.753], [4.456, 2.57, 5.635], [3.451, 2.866, 6.891], [8.648, 8.669, 11.785], [1.895, 8.942, 5.799], [2.957, 3.976, 11.244], [9.952, 2.892, 6.762], [6.951, 3.549, 5.265], [3.434, 4.455, 7.173], [9.718, 8.455, 5.647], [8.378, 7.651, 6.182], [3.632, 0.361, 10.425], [1.737, 3.527, 10.282], [3.227, 8.516, 6.654], [8.887, 1.937, 13.052], [2.617, 2.775, 16.595], [9.068, 10.189, 11.928], [3.613, 6.975, 6.326], [7.66, 3.644, 11.114], [5.624, 7.041, 10.7], [6.135, 9.835, 6.256], [8.831, 5.835, 9.916], [0.512, 7.299, 9.092], [9.582, 7.686, 12.669], [0.296, 9.447, 7.854], [5.799, 5.492, 6.63], [8.361, 5.092, 11.281], [1.384, 9.554, 10.305], [1.605, 0.183, 22.206], [5.439, 8.937, 21.727], [3.698, 7.327, 20.217], [0.236, 0.186, 23.678], [7.245, 3.864, 14.019], [9.442, 1.932, 23.306], [1.604, 7.183, 22.204], [9.442, 8.931, 23.309], [6.712, 1.53, 15.15], [5.752, 1.686, 12.738], [4.422, 9.246, 18.415], [7.467, 7.489, 20.083], [5.485, 7.186, 23.685], [9.608, 7.987, 20.017], [8.296, 0.182, 23.734], [4.241, 5.556, 19.933], [2.716, 1.933, 21.922], [7.545, 5.586, 18.835], [7.141, 3.764, 19.837], [5.159, 7.791, 16.009], [0.237, 7.185, 23.679], [8.296, 3.683, 23.733], [4.189, 8.931, 23.31], [6.853, 7.183, 22.211], [9.392, 0.451, 15.951], [0.189, 5.438, 21.721], [10.121, 2.386, 16.552], [7.964, 1.933, 21.922], [1.929, 10.101, 15.368], [1.684, 0.141, 20.076], [3.675, 9.151, 16.332], [1.604, 3.683, 22.205], [6.382, 9.009, 18.895], [8.296, 7.182, 23.735], [5.485, 0.184, 23.683], [7.965, 5.434, 21.922], [0.72, 1.098, 17.642], [7.296, 1.893, 18.924], [7.967, 8.932, 21.922], [5.485, 3.684, 23.685], [4.188, 5.432, 23.311], [3.052, 4.863, 18.493], [1.482, 3.595, 20.151], [4.189, 1.931, 23.312], [0.516, 1.879, 19.54], [1.17, 7.355, 19.986], [0.19, 8.937, 21.722], [5.438, 5.437, 21.727], [3.033, 5.07, 15.399], [0.236, 3.684, 23.677], [3.044, 3.684, 23.733], [7.754, 5.167, 16.948], [4.679, 3.158, 15.107], [0.278, 9.686, 16.836], [6.93, 0.032, 17.624], [6.854, 0.182, 22.211], [6.772, 0.148, 20.045], [7.4, 7.678, 17.626], [5.624, 6.069, 18.777], [3.044, 0.182, 23.733], [0.842, 5.196, 18.965], [0.189, 1.938, 21.72], [2.718, 8.933, 21.919], [10.483, 3.523, 18.183], [9.441, 5.432, 23.307], [6.853, 3.683, 22.211], [5.438, 1.938, 21.727], [6.691, 3.635, 15.933], [0.002, 8.072, 15.793], [3.043, 7.182, 23.732], [2.652, 8.887, 19.537], [2.716, 5.433, 21.92], [2.934, 1.57, 13.97], [0.965, 5.902, 17.183], [7.296, 2.725, 12.689], [9.509, 6.1, 19.269], [4.934, 1.512, 14.34], [2.83, 7.624, 15.234], [1.184, 6.74, 15.629], [0.613, 3.118, 14.981], [3.829, 3.913, 16.934], [8.326, 6.46, 14.646], [7.541, 0.059, 15.88], [8.122, 2.546, 17.089], [7.396, 8.915, 15.299], [5.11, 6.949, 13.303], [5.702, 5.496, 15.672], [0.426, 5.952, 14.231], [2.021, 8.898, 17.668], [4.646, 10.464, 15.303], [9.779, 9.156, 18.559], [2.348, 3.384, 14.579], [0.544, 0.563, 13.398], [4.152, 2.957, 10.798], [7.118, 7.069, 15.921], [4.363, 6.473, 14.894]]}, "structure_after_r2SCAN": {"cell_angstrom": [10.5, 10.5, 29.0], "elements": "O O Si Si O O O O O Si O O O Si Si Si O O Si O Si O O Si O Si O Si O O O O O O O Si Si O Si O Si Si Si O O O Si Si O Si O O O O Si O O Si O O O O O O Si O O O O O Si O Hf O O O O Hf Hf Hf O O O O O Hf O Hf O Hf O O O O Hf Hf O O Hf O O O Hf Hf Hf O O O O Hf O O Hf O O Hf Hf O O O O O O O O Hf O Hf O O O O Hf O O O Hf Hf O Hf O O Hf O O O Ti O Ti O Ti O Ti O Ti O O O O O O O O Ti O O Ti Ti", "tags": "010111000101001111101011001110110110000000100001010000011011101101010011221212221111212121112222121211121222112221121122122111121112122122211212111111111111111111111111", "positions_angstrom": [[4.548, 9.423, 6.306], [9.926, 3.542, 9.296], [1.286, 8.733, 8.915], [0.668, 2.61, 9.757], [5.933, 3.322, 17.524], [3.012, 9.76, 12.635], [8.358, 1.677, 8.476], [8.595, 7.397, 7.77], [8.01, 4.345, 7.581], [4.298, 6.76, 10.236], [7.079, 8.586, 5.816], [0.372, 1.683, 11.031], [4.397, 6.359, 8.693], [4.321, 5.8, 7.196], [6.505, 7.196, 12.068], [2.957, 9.572, 11.018], [8.912, 8.469, 10.146], [9.835, 5.139, 12.301], [9.93, 6.366, 13.382], [0.946, 1.65, 8.458], [9.364, 7.243, 9.189], [2.76, 8.645, 8.228], [5.961, 1.334, 9.714], [2.447, 0.23, 13.812], [8.089, 6.135, 5.59], [7.242, 4.876, 6.237], [7.512, 5.974, 12.121], [4.377, 1.688, 9.774], [9.916, 1.521, 19.373], [6.336, 0.711, 5.334], [3.564, 8.119, 10.699], [3.586, 5.52, 10.984], [6.229, 2.314, 7.374], [7.348, 8.565, 12.247], [2.711, 3.876, 12.757], [0.662, 1.818, 6.848], [0.393, 9.435, 6.24], [3.767, 2.085, 8.308], [6.037, 2.273, 5.776], [2.039, 2.406, 6.272], [8.977, 3.139, 8.045], [6.831, 1.205, 8.374], [10.272, 1.002, 12.356], [0.237, 0.528, 5.941], [6.647, 10.227, 7.753], [4.456, 2.57, 5.635], [3.451, 2.866, 6.891], [8.893, 8.747, 11.741], [1.895, 8.942, 5.799], [3.066, 4.006, 11.181], [9.952, 2.892, 6.762], [6.951, 3.549, 5.265], [3.434, 4.455, 7.173], [9.718, 8.455, 5.647], [8.378, 7.651, 6.182], [3.654, 0.359, 10.343], [1.836, 3.644, 10.185], [3.227, 8.516, 6.654], [9.291, 1.965, 13.169], [3.112, 2.896, 16.596], [9.359, 10.247, 11.968], [3.613, 6.975, 6.326], [7.954, 3.628, 11.146], [5.825, 7.069, 10.623], [6.135, 9.835, 6.256], [8.891, 5.87, 9.882], [0.512, 7.299, 9.092], [9.903, 7.753, 12.522], [0.296, 9.447, 7.854], [5.799, 5.492, 6.63], [8.578, 5.112, 11.269], [1.465, 9.483, 10.343], [2.433, 0.209, 22.113], [6.268, 8.964, 21.634], [4.483, 7.358, 20.172], [1.065, 0.213, 23.586], [7.654, 3.943, 13.999], [10.27, 1.959, 23.213], [2.432, 7.209, 22.112], [10.27, 8.958, 23.216], [7.185, 1.599, 15.178], [6.172, 1.684, 12.723], [5.132, 9.254, 18.327], [8.226, 7.508, 20.005], [6.313, 7.212, 23.592], [10.358, 8.0, 19.98], [9.125, 0.209, 23.642], [4.956, 5.577, 19.851], [3.545, 1.959, 21.83], [8.297, 5.604, 18.75], [7.927, 3.775, 19.762], [5.729, 7.829, 15.891], [1.066, 7.212, 23.587], [9.125, 3.71, 23.64], [5.017, 8.958, 23.217], [7.682, 7.21, 22.118], [10.003, 0.491, 15.97], [1.018, 5.465, 21.629], [10.722, 2.414, 16.588], [8.793, 1.96, 21.83], [2.441, 10.09, 15.309], [2.506, 0.189, 20.001], [4.251, 9.157, 16.276], [2.432, 3.71, 22.112], [7.097, 9.011, 18.831], [9.124, 7.208, 23.643], [6.313, 0.211, 23.591], [8.794, 5.46, 21.829], [1.414, 1.113, 17.585], [8.108, 1.861, 18.94], [8.796, 8.959, 21.83], [6.314, 3.711, 23.592], [5.017, 5.459, 23.218], [3.709, 5.121, 18.351], [2.349, 3.638, 20.041], [5.018, 1.958, 23.219], [1.343, 1.92, 19.461], [1.933, 7.368, 19.895], [1.018, 8.964, 21.63], [6.267, 5.464, 21.635], [3.502, 5.103, 15.229], [1.065, 3.711, 23.585], [3.872, 3.71, 23.64], [8.349, 5.207, 16.848], [5.134, 3.212, 15.039], [0.9, 9.713, 16.805], [7.612, 0.064, 17.59], [7.682, 0.208, 22.119], [7.577, 0.126, 20.0], [8.037, 7.709, 17.538], [6.384, 6.087, 18.764], [3.873, 0.209, 23.641], [1.584, 5.239, 18.852], [1.018, 1.964, 21.628], [3.546, 8.96, 21.826], [11.152, 3.545, 18.209], [10.269, 5.459, 23.214], [7.681, 3.71, 22.118], [6.266, 1.965, 21.634], [7.225, 3.671, 15.932], [0.537, 8.077, 15.806], [3.872, 7.209, 23.64], [3.411, 8.908, 19.464], [3.545, 5.46, 21.828], [3.379, 1.58, 13.944], [1.495, 5.818, 17.016], [7.7, 2.738, 12.736], [10.246, 6.143, 19.181], [5.404, 1.548, 14.334], [3.349, 7.628, 15.247], [1.673, 6.743, 15.503], [1.077, 3.171, 14.984], [4.365, 4.029, 16.814], [8.791, 6.525, 14.546], [8.145, 0.137, 15.824], [8.717, 2.597, 17.08], [7.958, 9.001, 15.268], [5.375, 6.982, 13.213], [6.182, 5.521, 15.688], [0.895, 6.088, 14.025], [2.659, 8.954, 17.647], [5.158, 10.48, 15.24], [10.435, 9.187, 18.549], [2.794, 3.399, 14.508], [0.956, 0.605, 13.372], [4.223, 2.937, 10.787], [7.638, 7.106, 15.859], [4.842, 6.476, 14.848]]}, "run_times": ["melt and quench of 2 cells with the learned potential PET-MAD, 64 runs (168 atoms): 2,288 to 5,323 s each on 4 vCPUs (AMD EPYC, Intel Xeon).", "r²SCAN relaxation, 128 runs (168 atoms): 71 to 881 s each on 16 vCPUs (AMD EPYC, Intel Xeon).", "HSE06 single point, 4 runs (168 atoms): 429 to 846 s each on 16 vCPUs (AMD EPYC, Intel Xeon)."]}